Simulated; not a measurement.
{"step": "IrF6* → IrF5* + F*", "covered_by": "O*, 8 in the cell, or 7.3 a nm²", "face": "Ir(211)", "about": "Part of a network of reactions for the thermal atomic layer deposition of Ir on itself. The slab was cut from the crystal at rev-vdW-DF2's lattice (a = 3.859 Å), and is 8.5 Å thick, with its lowest 50% of atoms held. It has (111) terraces three atoms wide, between (100) steps. In rev-vdW-DF2's tests of this slab with Cl, CO and an adatom, a finer k-mesh than the energies' moved an energy of adsorption by up to 0.008 eV (0.4%), a wider cell (where the site was the same) by 0.009 eV (0.5%), and more held layers by 0.02 eV (1.2%), where the percentages are of those energies' mean size.", "method": "Plane-wave PAW DFT in our DFT code. rev-vdW-DF2 made the structures and vibrations, from starts that learned potentials proposed, and r²SCAN+rVV10, optB88-vdW and RPBE are single points on those structures. optB88-vdW is close kin to rev-vdW-DF2, so their agreement shows little. RPBE has no dispersion, so it binds large fragments too weakly, to the slab and to each other. A star marks what is adsorbed. Energies are electronic, with no zero-point energy unless they say so. PET-MAD ran with D3 dispersion. The slab is Ir72, with its lowest 36 atoms held, in a cell of 1.09 nm² by 25 Å, with a dipole correction. Its k-mesh is 2×2 shifted for structures and 3×3 shifted for energies, which are extrapolated from a Gaussian smearing of 0.2 eV. Each energy had a search for lower electronic states. rev-vdW-DF2's also tested for a magnet, and the other methods have spin only where it found one. In a bond or a structure the slab's atoms are marked (s) and the layer's (l), and z is from the slab's highest atom under the layer alone. Atoms count as bonded within 1.22 times the sum of their covalent radii plus 0.1 Å, and hollows of different stacking aren't told apart. Wavenumbers are with the slab held still, so by the reduced mass the stretch of a bond to one of its atoms is too low, by up to about half where that atom is much the lighter. The layer is held still too, so the stretch of a heavy atom's bond to one of its light atoms can be several times too low. The layer's copies are spectators, and whatever the equation names is added to them. Every structure has that same count, which stay whole on the slab but are arranged anew, and its energy is taken against the layer alone, as its own search arranged it, which needn't be the lowest way. What is added can squeeze the spectators into the rest of a small cell, which can cost more than on a wide face at this coverage. Only a metal atom that is added, bare or in a complex, may bond to spectators, and not if one of its ligands is their like. Any other bond to one counts as another species, and so as another step. Whether such a layer would form, or last at a process's temperature, isn't tested here. Each reactant and product is at its lowest found, in a cell of its own with the whole layer. But IrF6* was sought by landing the free molecule, so a lower form may lie behind a barrier. A path may pass through such a form, and the values still count from the given one.", "the_layer_alone_in_rev-vdW-DF2": {"copies_by_their_bonds": {"O to 2 Ir": 6, "O to 3 Ir": 2}}, "search": "The learned potential PET-MAD began 18 scans and 40 guesses with the bonds half made, tried tops in 64 further arrangements of the spectators, and refined the lowest. A further search put DFT's top on the clean face among the spectators. Another search began from a low pose of IrF6* that DFT had relaxed. DFT tried only the lowest few paths, and a lower one may exist. Moves between sites, of the spectators too, are taken to be faster than the step.", "known_errors": ["Against 15 barriers of small molecules on Ru, Rh, Ir and NiAl, derived from measurements (three are those of functionals that match molecular beams, one of them RPBE), the mean absolute error was 0.41 eV (46% of the mean size) in rev-vdW-DF2, 0.50 (55%) in r²SCAN+rVV10, 0.35 (39%) in optB88-vdW and 0.16 (18%) in RPBE. On average rev-vdW-DF2 put the 7 from the gas 0.56 eV (77%) too low, the 5 splittings on the surface 0.29 eV (31%) too low and the 3 recombinations 0.28 eV (22%) too high. In rev-vdW-DF2, 29 differences between them of over 0.2 eV (0.87 on average) were 58% off, and 86% had the right sign. So rev-vdW-DF2 missed our pass mark (0.2 eV and 25%, with differences under 50% off and 85% right in sign). RPBE met it. Trends between faces are barely tested. No measured case had a halogen, a precursor or a large ligand, or was on Mo or a silicide.", "In all 26 whole reactions that were checked against tabulated enthalpies (of metal halides, carbonyls and RuO₄), all four methods put the way from the gaseous precursor to the film too far uphill, by a mean 1.6 to 1.9 eV a molecule (47% to 57% of the mean size). Their spread doesn't show this error, and how it's shared among the steps is unknown.", "That check is of clean faces. Among spectators only two values were checked, water's binding among O on Ru and CO's barrier to burning among O on Rh (with 0.44 of a layer, against the measured 0.5), and the mean absolute error was 0.18 eV (20% of the mean size) in rev-vdW-DF2, 0.33 (37%) in r²SCAN+rVV10, 0.18 (21%) in optB88-vdW and 0.27 (30%) in RPBE. These are too few for a pass.", "A lower arrangement may exist. A fragment that is no step's reactant has seldom had such a start.", "Of 161 random states and tops on covered faces, a search twice as long from another seed found one lower by over 0.1 eV for 29 (18%), by 1.12 eV at most, and only a higher one for 25. It found one for 1 of the 2 that had none.", "In 14 random cases with no spin in the narrower cells, VASP's r²SCAN+rVV10 gave the saddles' heights over their two ends within 0.008 eV of this program's on average (1.0% of their mean size), and 0.04 eV at worst."], "outcome": "The top is a saddle that was converged on DFT's forces, with a negative curvature along its mode. DFT relaxations from its two sides gave the structures before and after it. Those could stop at 0.05 eV/Å, so either may be a shelf and no true minimum.", "top_above_the_reactants_eV": {"covered": {"rev-vdW-DF2": 0.91, "r²SCAN+rVV10": 0.96, "optB88-vdW": 0.95, "RPBE": 1.01, "range": "0.10 eV, 10% of their mean size (0.05 eV without RPBE)"}, "clean": {"rev-vdW-DF2": 0.0, "r²SCAN+rVV10": -0.03, "optB88-vdW": -0.01, "RPBE": 0.03}}, "top_above_the_free_molecule_eV": {"covered": {"rev-vdW-DF2": -0.67, "r²SCAN+rVV10": -1.37, "optB88-vdW": -0.8, "RPBE": 1.05, "range": "2.42 eV, 249% of their mean size (0.70 eV without RPBE)", "signs": "differ, but only by RPBE's"}, "clean": {"rev-vdW-DF2": -2.92, "r²SCAN+rVV10": -3.5, "optB88-vdW": -3.08, "RPBE": -1.72}}, "rise_of_the_top_from_the_clean_face_eV": {"rev-vdW-DF2": 2.25, "r²SCAN+rVV10": 2.14, "optB88-vdW": 2.28, "RPBE": 2.77, "range": "0.63 eV, 27% of their mean size (0.14 eV without RPBE)", "signs": "agree"}, "rates": {"about": "By transition-state theory, at kT/h over the highest in free energy of the top and the two sides, with no tunnelling, diffusion or count of equivalent paths. Where two fragments meet, a constant is per site, and is to be multiplied by both coverages. The adsorbate's atoms vibrate harmonically on a rigid slab, with imaginary modes and those under 50 cm⁻¹ raised to that, which understates the entropy of what is loosely bound. They leave out the layer's own vibrations and the entropy of its arrangements. The products apart have no energy here, so no rise to them is counted.", "°C": [200, 300, 400], "forward": {"rev-vdW-DF2_zero_point_change_to_the_top_eV": -0.01, "rev-vdW-DF2_prefactor_over_the_top_at_300_°C_per_s": "3.6e+12", "log10_rate_constant_per_s": {"rev-vdW-DF2": [3.0, 4.7, 5.9], "r²SCAN+rVV10": [2.4, 4.2, 5.5], "optB88-vdW": [2.5, 4.3, 5.5], "RPBE": [1.8, 3.7, 5.1], "range": [1.2, 1.0, 0.8], "range_without_RPBE": [0.6, 0.5, 0.4]}}, "from_the_gas": {"about": "Of an ideal gas that is trapped at every collision, and then either leaves or takes this step, on 15 sites a nm². It assumes a free way to where the path begins, which may be a ready hole in the layer, so the real chance may be orders of magnitude lower.", "collisions_per_site_and_s_at_10_Pa": [4600.0, 4200.0, 3900.0], "log10_chance_per_collision_if_the_way_in_is_free": {"rev-vdW-DF2": [0.0, 0.0, 0.0], "r²SCAN+rVV10": [0.0, 0.0, 0.0], "optB88-vdW": [0.0, 0.0, 0.0], "RPBE": [-15.4, -13.3, -11.8], "range": [15.4, 13.3, 11.8], "range_without_RPBE": [0.0, 0.0, 0.0]}}}, "in_rev-vdW-DF2": {"apart": {"IrF6*": "F to 1 Ir (×3)"}, "along_the_path": {"before": {"eV_against_the_top_on_the_structures_mesh": -0.86, "parting_Ir1–F2_Å": 2.03, "bonded": "F to 1 Ir (×3)"}, "top": {"eV_against_the_top_on_the_structures_mesh": 0.0, "parting_Ir1–F2_Å": 2.71, "bonded": "Ir to 1 Ir; F to 1 Ir (×3)"}, "after": {"eV_against_the_top_on_the_structures_mesh": -0.61, "parting_Ir1–F2_Å": 3.16, "bonded": "Ir to 1 Ir; F to 1 Ir (×3); Ir to a spectator's O"}}, "at_the_top": {"bonds_to_the_slab_Å": {"Ir1–Ir(s)": [2.77], "F2–Ir(s)": [1.97], "F4–Ir(s)": [2.1], "F5–Ir(s)": [2.19]}, "own_bonds_Å": {"Ir1–F3": 1.87, "Ir1–F4": 2.07, "Ir1–F5": 2.09, "Ir1–F6": 1.87, "Ir1–F7": 1.89}, "bader_charge_e": -1.19, "bader_charges_e": {"Ir1": 1.86, "F2": -0.55, "F3": -0.43, "F4": -0.57, "F5": -0.56, "F6": -0.46, "F7": -0.48}, "work_function_eV": {"the_layer_alone": 6.81, "with_it": 7.64}, "wavenumbers_cm-1": "70i 36 52 80 104 114 140 158 170 200 227 228 241 339 362 390 405 505 623 635 648", "to_the_nearest_spectators_Å": ["F5–O(l) 2.57", "Ir1–O(l) 2.88", "F5–O(l) 3.06"], "structure_Å": "Ir1 0.00 0.00 2.41; F2 0.79 -2.21 1.05; F3 -1.39 0.86 3.31; F4 -1.54 -0.58 1.17; F5 0.22 2.00 1.84; F6 -0.25 -1.66 3.23; F7 1.35 0.44 3.66; Ir(s) 1.15 0.66 -0.02; Ir(s) 0.94 -1.85 -0.87; Ir(s) -1.25 -0.13 -0.86; Ir(s) -0.87 2.36 -0.02; O(l) -1.62 3.63 1.11; O(l) 2.58 0.18 1.15; O(l) 2.00 3.66 -0.02"}}, "notes": ["IrF6* is bound differently on the clean face (Ir to 1 Ir; F to 1 Ir (×3)), so the two faces' values are of unlike states.", "Where a top lies below the reactants or the products, the barrier is only the rise to the higher of those."], "doubts": ["The barrier to getting through the layer from the gas has no estimate here, and may be what limits this step.", "Some of these results are doubtful; see the notes after them."], "notes_on_the_results": {"doubts": ["In rev-vdW-DF2 1 of 5 starts of IrF6* on the clean face didn't stay as they were. The lowest of those became IrF5* + F*, 0.66 eV below the given state, which may be short-lived."]}, "run_times": ["a search for a fragment's layers with the learned potential PET-MAD (94 atoms): 4,144 s on 16 vCPUs (AMD EPYC).", "anneals by molecular dynamics, and relaxations with a learned potential, and not DFT (80 atoms): 26 s on one shared H100.", "relaxations with a learned potential, and not DFT (80 atoms): 1 s on one shared H100.", "rev-vdW-DF2 relaxation of a slab in our DFT code, 5 runs (80 atoms): 78 to 264 s each on 16 vCPUs (AMD EPYC, Intel Xeon).", "rev-vdW-DF2 single point on a slab in our DFT code, with a search for lower electronic states, 3 runs (80 to 87 atoms): 28 to 656 s each on 16 vCPUs (AMD EPYC).", "a search for a fragment's poses with the learned potential PET-MAD (79 atoms): 738 s on 16 vCPUs (AMD EPYC).", "a search for a step's saddles with the learned potential PET-MAD, 5 runs (79 to 87 atoms): 611 to 1,285 s each on 16 vCPUs (AMD EPYC, Intel Xeon).", "a search for a fragment's poses among spectators with the learned potential PET-MAD (87 atoms): 807 s on 16 vCPUs (Intel Xeon).", "rev-vdW-DF2 search for a saddle and its ends in our DFT code, with the learned potential PET-MAD choosing the steps, 5 runs (87 atoms): 612 to 1,669 s each on 16 vCPUs (AMD EPYC, Intel Xeon).", "r²SCAN+rVV10 single point on a slab in our DFT code, with a search for lower electronic states, 2 runs (80 to 87 atoms): 174 to 722 s each on 16 vCPUs (AMD EPYC, Intel Xeon).", "optB88-vdW single point on a slab in our DFT code, with a search for lower electronic states, 2 runs (80 to 87 atoms): 74 to 427 s each on 16 vCPUs (AMD EPYC, Intel Xeon).", "RPBE single point on a slab in our DFT code, with a search for lower electronic states, 2 runs (80 to 87 atoms): 62 to 190 s each on 16 vCPUs (AMD EPYC, Intel Xeon).", "rev-vdW-DF2 force constants of an adsorbate by finite differences in our DFT code, 2 runs (87 atoms): 1,009 to 1,072 s each on 16 vCPUs (Intel Xeon)."]}